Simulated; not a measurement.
{"material": "amorphous Hf₀.₈Mg₀.₂O₁.₈ on Si", "family": "amorphous insulators on silicon, germanium and other cubic channels", "design": {"channel": "Si", "host": "Hf", "guest": "Mg", "share": 0.2, "nitrogen": 0}, "what": "one cell of amorphous Hf₀.₈Mg₀.₂O₁.₈", "formula": "Hf28Mg7O63", "method": "Quenched from the melt with the learned potential PET-MAD, which also gave the vibrations, and relaxed with its cell in r²SCAN (our DFT code). The gap with vibrations is from one snapshot, so its difference from the gap at rest is noisy. A gap is at Γ. It passes over one filled level for every 20 anions, and up to as many empty ones that are spread over fewer than ten atoms. The optical permittivity is from r²SCAN in VASP.", "check_against_measurements": {"summary": "This method failed its check, against internal photoemission from one group on 12 channels and photoemission from seven groups on silicon. Between channels, a change in the insulator's conduction edge over the channel's valence edge was 0.68 eV off (root mean square), where 0.5 was allowed and predicting no change gives 0.70. A change of insulator was 0.69 eV off for electrons, against 0.64, and 0.87 for holes, against 0.92. Without silica, both were about twice as far off as predicting no change. Against internal photoemission, the conduction edges of insulators other than silica lay 0.5 eV too low on silicon, on average, and 0.5 eV too high on germanium. Barriers for holes were 0.7 eV too high on average, and Al₂O₃'s and HfO₂'s on silicon 0.9 to 2.3 eV too high. Nine of the alloy channels weren't compared, SiGe among them. The channel's gap, which the barrier for electrons subtracts, is unchecked, as are the density, the permittivity and the bonds.", "properties": {}}, "caveats": ["By our own rule, a cell is partly crystallised if its cations' strongest Bragg peak is over half a perfect crystal's. Glassy ones have 0.15 to 0.4 of it, and some lie between.", "The hybrid's gaps of these glasses can miss those of real films by about 2 eV either way. Silica's is 9.9 eV against a measured 8.9 (Afanas'ev and Stesmans, 2000)."], "quench_ps": 14.1, "partly_crystallised": false, "density_g_cm3": 8.581, "optical_permittivity_zz": 4.121, "gap_ev": {"r2scan": 4.622, "hse06": 5.659, "dielectric_dependent_pbe0": 6.338, "dielectric_dependent_pbe0_with_vibrations": 6.171}, "cations": {"Hf": {"anions_around": 6.607, "median_bond_angstrom": 2.103}, "Mg": {"anions_around": 5.0, "median_bond_angstrom": 2.071}}, "largest_force_left_ev_angstrom": 0.032, "structure_from_learned_potential": {"lattice_angstrom": [[10.679, 0.0, 0.0], [0.0, 10.679, 0.0], [0.0, 0.0, 10.679]], "sites_fractional": [["O", 0.5306, 0.3871, 0.7808], ["O", 0.9316, 0.5655, 0.662], ["O", 0.1151, 0.0603, 0.3288], ["O", 0.3532, 0.969, 0.0303], ["Hf", 0.9044, 0.4272, 0.0012], ["Mg", 0.176, 0.8836, 0.0797], ["O", 0.8839, 0.3564, 0.3711], ["Hf", 0.0608, 0.1525, 0.1766], ["Hf", 0.0335, 0.4125, 0.6895], ["O", 0.4381, 0.8853, 0.7497], ["O", 0.5442, 0.836, 0.9592], ["Hf", 0.8819, 0.914, 0.0262], ["O", 0.3147, 0.2104, 0.6018], ["O", 0.9862, 0.3186, 0.8485], ["O", 0.785, 0.6769, 0.2226], ["Hf", 0.3524, 0.3364, 0.7299], ["O", 0.0391, 0.8081, 0.3901], ["O", 0.4197, 0.1228, 0.8036], ["Hf", 0.4895, 0.4223, 0.4215], ["Mg", 0.1998, 0.1876, 0.4507], ["O", 0.2445, 0.2798, 0.8663], ["O", 0.4308, 0.2642, 0.3351], ["Hf", 0.589, 0.4194, 0.9582], ["O", 0.2602, 0.8311, 0.2306], ["Hf", 0.0605, 0.9224, 0.712], ["Hf", 0.7745, 0.4835, 0.2743], ["Mg", 0.2058, 0.5735, 0.9067], ["O", 0.5138, 0.6723, 0.592], ["Hf", 0.744, 0.1769, 0.1049], ["O", 0.9318, 0.2681, 0.0996], ["O", 0.6964, 0.3327, 0.1991], ["O", 0.2077, 0.4782, 0.7401], ["O", 0.2411, 0.7266, 0.0086], ["Hf", 0.5282, 0.104, 0.4038], ["Hf", 0.5219, 0.949, 0.1294], ["Hf", 0.5426, 0.7478, 0.411], ["Mg", 0.7528, 0.9617, 0.3056], ["O", 0.14, 0.5557, 0.5131], ["Hf", 0.353, 0.0248, 0.6397], ["O", 0.0089, 0.8245, 0.1269], ["O", 0.7491, 0.3085, 0.9331], ["Mg", 0.3395, 0.8265, 0.8926], ["Hf", 0.3021, 0.6347, 0.6082], ["Hf", 0.8719, 0.6911, 0.8029], ["Hf", 0.2118, 0.9064, 0.3909], ["O", 0.3818, 0.5021, 0.2818], ["O", 0.9234, 0.0542, 0.6785], ["O", 0.0884, 0.0393, 0.0256], ["O", 0.979, 0.8494, 0.8675], ["O", 0.6229, 0.3245, 0.5079], ["O", 0.7907, 0.7533, 0.9607], ["O", 0.142, 0.7517, 0.6568], ["O", 0.8362, 0.3242, 0.6576], ["O", 0.7047, 0.8329, 0.4562], ["O", 0.6177, 0.56, 0.3738], ["Hf", 0.0036, 0.6889, 0.5335], ["Hf", 0.9789, 0.6863, 0.2409], ["O", 0.692, 0.1042, 0.7309], ["O", 0.3801, 0.46, 0.5667], ["Hf", 0.304, 0.6484, 0.1767], ["O", 0.1446, 0.5975, 0.2689], ["O", 0.2147, 0.9772, 0.8084], ["O", 0.3446, 0.047, 0.4321], ["O", 0.6785, 0.854, 0.7479], ["O", 0.8302, 0.0739, 0.9454], ["O", 0.5175, 0.9237, 0.3256], ["O", 0.9504, 0.4999, 0.1746], ["O", 0.4982, 0.7254, 0.1999], ["O", 0.7419, 0.0814, 0.4526], ["O", 0.1578, 0.3091, 0.2888], ["O", 0.4715, 0.3262, 0.0561], ["O", 0.5368, 0.5999, 0.9532], ["O", 0.7367, 0.5176, 0.0536], ["O", 0.7071, 0.8854, 0.1355], ["O", 0.8757, 0.0526, 0.188], ["O", 0.8992, 0.8142, 0.6376], ["Hf", 0.7481, 0.9569, 0.6013], ["Hf", 0.0572, 0.4378, 0.3776], ["O", 0.0782, 0.3185, 0.534], ["O", 0.9885, 0.5685, 0.9012], ["O", 0.5366, 0.0171, 0.5747], ["O", 0.2429, 0.1907, 0.1111], ["Hf", 0.6537, 0.6985, 0.0786], ["O", 0.7078, 0.5908, 0.7647], ["Hf", 0.3279, 0.3487, 0.1708], ["Hf", 0.5508, 0.7067, 0.7778], ["Mg", 0.7955, 0.2532, 0.4901], ["Hf", 0.2604, 0.1129, 0.9386], ["O", 0.5925, 0.083, 0.0048], ["O", 0.34, 0.765, 0.4648], ["O", 0.2643, 0.4907, 0.0651], ["O", 0.9162, 0.5863, 0.4005], ["Hf", 0.5702, 0.0045, 0.8352], ["O", 0.1731, 0.9857, 0.5705], ["O", 0.358, 0.6627, 0.7876], ["Mg", 0.6786, 0.4261, 0.6671], ["Hf", 0.8496, 0.1887, 0.7955], ["O", 0.6191, 0.0967, 0.232]]}, "structure_after_r2scan": {"lattice_angstrom": [[10.296, -0.035, -0.04], [-0.035, 10.72, 0.023], [-0.04, 0.023, 10.828]], "sites_fractional": [["O", 0.5421, 0.3978, 0.771], ["O", 0.9456, 0.5519, 0.6812], ["O", 0.1308, 0.0545, 0.3071], ["O", 0.3376, 0.9928, 0.0286], ["Hf", 0.9062, 0.4323, 0.0059], ["Mg", 0.1771, 0.8951, 0.0909], ["O", 0.8827, 0.3479, 0.3687], ["Hf", 0.05, 0.1562, 0.171], ["Hf", 0.0584, 0.3904, 0.6933], ["O", 0.4446, 0.9027, 0.7629], ["O", 0.5319, 0.8411, 0.9747], ["Hf", 0.8848, 0.9203, 0.0262], ["O", 0.3665, 0.2088, 0.5724], ["O", 0.9764, 0.3262, 0.8545], ["O", 0.7755, 0.6719, 0.2337], ["Hf", 0.3668, 0.3279, 0.7108], ["O", 0.0375, 0.8004, 0.4003], ["O", 0.4174, 0.1404, 0.8039], ["Hf", 0.4838, 0.4042, 0.4111], ["Mg", 0.2299, 0.1882, 0.4206], ["O", 0.1978, 0.2468, 0.7758], ["O", 0.4041, 0.2508, 0.3215], ["Hf", 0.5832, 0.4258, 0.9513], ["O", 0.2888, 0.8455, 0.229], ["Hf", 0.0589, 0.9207, 0.7065], ["Hf", 0.7698, 0.4761, 0.2761], ["Mg", 0.2122, 0.5885, 0.9081], ["O", 0.5165, 0.6803, 0.6074], ["Hf", 0.7269, 0.1821, 0.1095], ["O", 0.9144, 0.2736, 0.1039], ["O", 0.6673, 0.3389, 0.1987], ["O", 0.2291, 0.4786, 0.7442], ["O", 0.2421, 0.7378, 0.0175], ["Hf", 0.5358, 0.1076, 0.4122], ["Hf", 0.5067, 0.9485, 0.1401], ["Hf", 0.5497, 0.7397, 0.4171], ["Mg", 0.7478, 0.9552, 0.3068], ["O", 0.1444, 0.55, 0.5178], ["Hf", 0.3598, 0.0266, 0.6385], ["O", 0.0056, 0.8299, 0.1424], ["O", 0.7398, 0.3094, 0.9347], ["Mg", 0.3325, 0.8422, 0.8974], ["Hf", 0.3086, 0.6335, 0.6143], ["Hf", 0.8887, 0.6911, 0.8177], ["Hf", 0.2153, 0.8995, 0.3903], ["O", 0.3841, 0.492, 0.2734], ["O", 0.918, 0.0533, 0.687], ["O", 0.0709, 0.0394, 0.0225], ["O", 0.9878, 0.8536, 0.8712], ["O", 0.6145, 0.2808, 0.4735], ["O", 0.7987, 0.7529, 0.97], ["O", 0.1458, 0.7496, 0.6549], ["O", 0.8378, 0.3196, 0.6525], ["O", 0.7176, 0.8167, 0.4719], ["O", 0.6211, 0.5425, 0.395], ["Hf", 0.9986, 0.6758, 0.5436], ["Hf", 0.9751, 0.6878, 0.2507], ["O", 0.6762, 0.1188, 0.727], ["O", 0.3915, 0.4576, 0.5614], ["Hf", 0.3085, 0.6509, 0.1777], ["O", 0.1494, 0.6041, 0.2753], ["O", 0.2136, 0.9766, 0.8059], ["O", 0.3522, 0.032, 0.4311], ["O", 0.6854, 0.8677, 0.7685], ["O", 0.7977, 0.0666, 0.9392], ["O", 0.5415, 0.9112, 0.3312], ["O", 0.9512, 0.5008, 0.1817], ["O", 0.5035, 0.7086, 0.2117], ["O", 0.7541, 0.0682, 0.4544], ["O", 0.1519, 0.307, 0.2766], ["O", 0.4497, 0.3228, 0.0241], ["O", 0.5325, 0.6066, 0.9543], ["O", 0.7353, 0.5177, 0.0546], ["O", 0.7038, 0.8867, 0.1365], ["O", 0.8681, 0.0584, 0.1851], ["O", 0.8997, 0.8049, 0.6482], ["Hf", 0.7428, 0.9506, 0.6051], ["Hf", 0.0614, 0.4347, 0.3789], ["O", 0.0971, 0.3116, 0.5265], ["O", 0.0042, 0.5757, 0.9202], ["O", 0.5434, 0.9947, 0.5698], ["O", 0.1984, 0.2343, 0.0618], ["Hf", 0.653, 0.7014, 0.0828], ["O", 0.7148, 0.6034, 0.7777], ["Hf", 0.3201, 0.3498, 0.1576], ["Hf", 0.5518, 0.7206, 0.7885], ["Mg", 0.8024, 0.2411, 0.4909], ["Hf", 0.2456, 0.1249, 0.9189], ["O", 0.5715, 0.0901, 0.0216], ["O", 0.3432, 0.7544, 0.4609], ["O", 0.2643, 0.501, 0.0628], ["O", 0.9148, 0.5761, 0.4067], ["Hf", 0.5792, 0.0172, 0.8522], ["O", 0.176, 0.9838, 0.5683], ["O", 0.3529, 0.6808, 0.793], ["Mg", 0.7068, 0.4528, 0.6761], ["Hf", 0.8395, 0.1915, 0.7975], ["O", 0.6111, 0.0979, 0.2398]]}, "run_times": ["r²SCAN and HSE06 on the channel's crystal in our DFT code (8 atoms): 26 s on 16 vCPUs (Intel Xeon).", "melt, quench and vibrations of the glass with PET-MAD, 6 runs (98 atoms): 1,162 to 2,651 s each on 4 vCPUs (AMD EPYC, Intel Xeon).", "r²SCAN relaxation of the glass in our DFT code, 6 runs (98 atoms): 187 to 298 s each on 16 vCPUs (AMD EPYC).", "levels of the glass in our DFT code, once with HSE06 and twice with dielectric-dependent PBE0, 6 runs (98 atoms): 358 to 426 s each on 16 vCPUs (AMD EPYC).", "melt and quench of the insulator on the channel with PET-MAD, 10 runs (216 atoms): 717 to 1,215 s each on 16 vCPUs (AMD EPYC, Intel Xeon).", "r²SCAN relaxation of the stack in our DFT code, 10 runs (216 atoms): 126 to 201 s each on 16 vCPUs (AMD EPYC, Intel Xeon)."]}